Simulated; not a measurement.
{"formula": "Y4Sb3", "space_group": "I-43d", "property": "surface energy and work function", "of": {"face": "(2 1 1)", "terminations": ["Y, with Y at 0.54 Å and Sb at 1.01 Å beneath it as cut", "Y, with Sb at 1.09 Å beneath it as cut"]}, "method": {"name": "r²SCAN+rVV10 on a slab", "program": "dft", "known_error": "In our r²SCAN tests on four faces of Fe and Ni, work functions were 0.25 to 1.0 eV too low, and Fe's mean surface energy matched measurement; other magnets' are untested."}, "notes": ["The slab was started in the crystal's magnetic order, and no other was tried at the face.", "The surface stress is rough: in our test on one face of a metal, it went from 0.8 to 1.9 N/m with the mesh and the thickness.", "The cut breaks 19.3 Y–Sb (3.08 to 3.29 Å) and 9.7 Y–Y (3.52 Å) bonds per nm², for the two new faces together.", "The slab's two sides differ, so its energy and stress are their means, and any pair of numbers is in the order of the terminations.", "The slab is bare and stoichiometric. A learned potential (PET-OMat) chose its cut and starting positions, from which r²SCAN+rVV10 relaxed it, with its middle held. A reconstruction may have been missed, and no other thickness was tried.", "The values leave out spin–orbit coupling."], "caution": "The crystal's structure or ground state is in some doubt; see the notes after the results.", "structure": {"cell": {"a": 9.19}, "sites": [["Y", "16c", 0.0724, 0.0724, 0.0724], ["Sb", "12a", 0.375, 0, 0.25]], "relaxed_in": "r²SCAN+rVV10", "starting_structure": "a calculated one from the Materials Project", "slab": {"atoms": 42, "thickness_A": 11.3, "surface_cell": {"a": 7.96, "b": 13.0, "gamma": 90.0}}}, "values": {"mean_surface_energy_J_per_m2": 1.17, "work_function_eV": [2.79, 2.61], "mean_tensile_surface_stress_averaged_over_directions_N_per_m": 0.5, "outer_atoms_move_out_from_slab_middle_A": [{"Y": -0.26}, {"Y": -0.38}]}, "ground_state": {"method": "r²SCAN+rVV10", "program": "dft", "energy_above_hull_meV_per_atom": 34, "magnetic_order": "ferromagnetic"}, "notes_on_the_results": {"notes": ["Another cut of this face gives 1.17 J/m², as the mean of its two sides.", "The remaining notes are on the crystal's structure and ground state.", "DFT often gives a metal weak moments that the real one lacks, so this one's may not be real."]}, "run_times": {"this_property": ["The learned potential PET-OMat, first guess at the structure, which DFT may not use (14 atoms): 9 s on 4 vCPUs (Intel Xeon).", "The learned potential PET-OMat, screening and relaxations of candidate slabs, 3 runs (at most 96 atoms): from 50 s (1 face) to 2.4 min (8 faces) on 16 vCPUs (AMD EPYC), summing to 4.5 min.", "r²SCAN+rVV10 relaxation in a fixed cell, 6 runs (spin-polarised, cell with vacuum): from 3.2 min (42 atoms, 16 k-points, 5 steps) to 12 min (56 atoms, 15 k-points, 5 steps) on 16 vCPUs (AMD EPYC), summing to 42 min.", "r²SCAN+rVV10 relaxation in a fixed cell, 2 runs (84 atoms, spin-polarised, cell with vacuum): 5.2 min (8 k-points, 5 steps) and 8.1 min (9 k-points, 6 steps) on 32 vCPUs (AMD EPYC).", "r²SCAN+rVV10 single point, 14 runs (spin-polarised): from 2.0 min (14 atoms, 490 k-points) to 15 min (84 atoms, 18 k-points, cell with vacuum) on 16 vCPUs (AMD EPYC), summing to 99 min.", "Together these used 46 vCPU-hours.", "These runs were for 8 cuts of its faces together."]}}